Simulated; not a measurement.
{"formula": "Na2PmErTe4", "space_group": "P2/m", "property": "relaxed structure and formation energy", "method": {"name": "r²SCAN+rVV10", "program": "our DFT code"}, "notes": ["A learned potential took the relaxation's first steps, and DFT finished it. No distortion of lower symmetry was looked for, except any that an order of spins or orbitals brings, so the crystal may be unstable against one.", "The values with spin–orbit coupling rest on a further run, with no atom moved. All the others leave it out. In our tests on six compounds, our DFT code and VASP differed by 0.01 eV per atom on average in the coupling's effect on the formation energy.", "The hull is built from a list of measured and predicted phases of these elements, in the same method. Most of those were relaxed by a learned potential and then loosely by DFT, which in a few left the potential's cell as it was.", "The density takes Pm's mass number as 145.", "A label such as Na1 counts that element's sites, in the structure's order.", "The formation energy is relative to bcc Na, double hcp Pm, hcp Er (taken without spin, though weak 5d moments would lower that metal by about 20 meV per atom in r²SCAN with 4f frozen) and trigonal Te.", "Our list of phases has no other structure of this formula, so none was compared.", "Pm and Er are calculated as trivalent, with their 4f electrons held in the core, so those moments and levels are left out. Their PAW files are pslibrary's, regenerated with an added f projector that was set by agreement with VASP.", "Holding 4f in the core leaves false steps in formation energy from one lanthanide to the next. The energy above the hull mostly cancels these steps. A frozen 4f shell overstates the lanthanides' contraction. In our r²SCAN tests against measured cells, insulators' volumes were typically 2% too large with Pr or Nd and 1 to 2% too small with Dy to Tm, against 0.5% too large with Y, La or Lu.", "Promethium has no stable isotope, so this crystal is radioactive.", "The gap in r²SCAN+rVV10 is typically 20 to 30% too narrow, by our tests.", "With spin–orbit coupling a gap in r²SCAN+rVV10 is usually too narrow, so it needn't be nearer the real one than the gap without.", "Its values with spin–orbit coupling are our DFT code's without it, plus the changes that VASP finds in r²SCAN, since our DFT code can't add it with our PAW files that hold 4f electrons in the core."], "structure": {"cell": {"a": 7.662, "b": 4.424, "c": 7.855, "beta": 108.96}, "sites": [["Na", "1a", 0, 0, 0], ["Na", "1e", 0.5, 0.5, 0], ["Pm", "1f", 0, 0.5, 0.5], ["Er", "1g", 0.5, 0, 0.5], ["Te", "2m", 0.2537, 0, 0.7393], ["Te", "2n", 0.2622, 0.5, 0.2649]], "relaxed_in": "r²SCAN+rVV10", "before_relaxation": {"source": "a calculated one from the Alexandria database", "space_group": "P2/m", "cell": {"a": 7.728, "b": 4.462, "c": 7.994, "beta": 108.78}, "sites": [["Na", "1a", 0, 0, 0], ["Na", "1e", 0.5, 0.5, 0], ["Pm", "1f", 0, 0.5, 0.5], ["Er", "1g", 0.5, 0, 0.5], ["Te", "2m", 0.2521, 0, 0.7357], ["Te", "2n", 0.263, 0.5, 0.2681]]}}, "values": {"formation_energy_eV_per_atom": -1.562, "energy_above_hull_meV_per_atom": 4, "band_gap_eV": 1.39, "gap_is_direct": true, "least_direct_gap_eV": 1.39, "density_g_per_cm3": 5.73, "volume_Å3_per_atom": 31.48, "magnetic_order_without_4f_moments": "none", "formation_energy_with_spin_orbit_eV_per_atom": -1.549, "band_gap_with_spin_orbit_eV": 1.1, "least_direct_gap_with_spin_orbit_eV": 1.1, "dimensions_of_bonding": 3, "is_polar": false, "nearest_neighbours_Å": {"Er–Te": 3.07, "Pm–Te": 3.14, "Na–Te": 3.18}, "neighbours": {"Na1": "6 Te at 3.25 Å [NaTe₆ octahedron, angles 86 to 94°]", "Na2": "6 Te at 3.18 Å [NaTe₆ octahedron, angles 86 to 94°]", "Pm": "6 Te at 3.14 Å [PmTe₆ octahedron]", "Er": "6 Te at 3.07 Å [ErTe₆ octahedron]", "Te1": "1 Er at 3.07 Å, 2 Pm at 3.14 Å and 3 Na (2 at 3.18 and 1 at 3.25 Å)", "Te2": "2 Er at 3.07 Å, 1 Pm at 3.14 Å and 3 Na (1 at 3.18 and 2 at 3.25 Å)"}, "lowest_mixture_of_other_formulas": [{"formula": "NaErTe2", "space_group": "R-3m", "share_of_atoms": 0.5, "formation_energy_eV_per_atom": -1.552, "structure_is_by_analogy": true}, {"formula": "NaPmTe2", "space_group": "R-3m", "share_of_atoms": 0.5, "formation_energy_eV_per_atom": -1.58, "structure_is_by_analogy": true}], "energy_above_that_mixture_meV_per_atom": 4}, "notes_on_the_results": {"notes": ["Through its 6 Te, Na1 shares edges with 6 Na, 4 Pm and 2 Er, and corners with 6 Er. Through its 6 Te, Na2 shares edges with 6 Na, 2 Pm and 4 Er, and corners with 6 Pm. Through its 6 Te, Pm shares edges with 6 Na, 2 Pm and 4 Er, and corners with 6 Na. Through its 6 Te, Er shares edges with 6 Na, 4 Pm and 2 Er, and corners with 6 Na.", "No moments survive from a start with parallel spins.", "The band gap is direct, at Γ. The conduction bands are as low at the zone-boundary point k = (0.5, 0.5, −0.5), to within 0.01 eV. Here k is in the reciprocal axes of the conventional cell.", "In VASP's r²SCAN, the gap with spin–orbit coupling is 1.13 eV, against 1.43 eV without it. Its band edges weren't searched for again with spin–orbit coupling, so its gap with that may be too wide."], "on_the_method": {"known_error": "On compounds with a large volume per atom in our tests, it missed measured formation enthalpies by 0.06 eV per atom and volumes by 1.7% on average. Its competing phases and elements may have used any of our builds. Put on one zero, their energies agreed within 0.13 meV per atom in nine of ten, but about one magnetic run in fifty ended in another state."}}, "run_times": {"relaxation_and_ground_state": ["The learned potential PET-OMat, first guess at the structure, which DFT may not use (8 atoms): 11 s on 4 vCPUs (AMD EPYC).", "Our DFT code, r²SCAN+rVV10 single point, 2 runs (8 atoms): 19 s (36 k-points, spin-polarised) and 19 s (144 k-points) on 4 vCPUs (Intel Xeon).", "Our DFT code, r²SCAN+rVV10 relaxation (8 atoms, 36 k-points, 6 steps): 20 s on 4 vCPUs (Intel Xeon).", "Our DFT code, r²SCAN+rVV10 single point with band energies (8 atoms, 36 k-points, bands at 108 k-points): 11 s on 16 vCPUs (Intel Xeon).", "Our DFT code, r²SCAN+rVV10 single point with band energies (8 atoms, 36 k-points, bands at 20 k-points): 15 s on 4 vCPUs (Intel Xeon)."]}}